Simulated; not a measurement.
{"property": "XPS core-level shifts at a defect", "host": "rhombohedral LaAlO₃", "formula": "LaAlO3", "space_group": "R-3c", "defect": "Mg on a site of Al", "symbol": "Mg_Al(-1)", "charge": -1, "series": ["Core-level shifts of the host's atoms around a guest on a site of Al in rhombohedral LaAlO₃"], "method": "Every value is calculated by DFT, and not measured, in the plane-wave PAW program VASP 6.6.1. The cell has 160 sites, on a lattice from r²SCAN in our DFT code, with one mean-value k-point, a cutoff of 410 eV and the PAW files Al_GW, La, Mg_GW and O. The start is the lowest state of this charge in an earlier search of many sites, shapes and spins, in r²SCAN and HSE06. Its relaxation is in the meta-GGA r²SCAN, as a closed shell. That state's bonds, charges and core levels are used to choose at most three atoms, within 5.5 Å of the defect. On that structure, r²SCAN, the screened hybrid HSE06 and the GGA PBEsol give each one's binding energy as the difference of two total energies (ΔSCF), without and with a whole core hole. Its electron leaves the cell, the valence electrons relax, and the atoms and the other core electrons are held. The hole has no spin, and there is no spin–orbit coupling. Such an energy holds a constant of the PAW file, so only its shift is given, from a reference in the same supercell. Our own code aligns each cell with the perfect one by its far atoms' core levels, and takes out the potential of a charged defect's images, as Kumagai and Oba's point charges (Phys. Rev. B 89, 195205) in the crystal's calculated static permittivity. Bader charges are from critic2, with the smooth valence density summed in the whole density's basins, so they can differ from all-electron ones. The warm-ups start from neutral atoms' density, which in a charged cell draws a harmless warning from VASP's mixer (BRMIX).", "definitions": "A positive shift is to a higher binding energy. It's that between two peaks of one sample, with one Fermi level, in the limit of few defects. A defect that moves the Fermi level also moves all the peaks together, which isn't counted. A charged defect's own potential is counted, with no screening by free carriers or by a nearby defect of the other sign. The initial-state part is from the Kohn–Sham core level in the ground state, and the screening part is the rest, which is negative where the electrons screen the hole better than at the reference. The final state is the one that an SCF with a closed shell reached, and there are no satellites, widths or intensities. Few atoms lie beside a dilute defect, so a shift doesn't show that its peak could be seen. A small v is a vacancy.", "lab_check": "This method missed its lab check, whose mark was a mean miss of 25%. On 36 shifts of a host's atom with one or two known bonds changed, r²SCAN's mean miss was 0.63 eV, or 56% of the measured shifts' mean size (59% in HSE06 and 52% in PBEsol). Of the 34 that were measured at 0.3 eV or more, it gave 33 the right sign and 1 almost no shift, but it gave the smaller shift of Si–H in silicon the wrong sign. All are lines of O, C, Si, Ge or As, so no metal's line was checked, and none was measured at a lone defect in a bulk crystal. They are of the same bond at a surface, at an interface or in a film, where its strain, screening and charge differ. Our shift was too large in 13 of the 14 where our defect was charged (mostly O–H), and too small in 15 of the 22 where it was neutral. On 6 shifts between two forms of a guest, mostly in heavily doped or implanted samples, r²SCAN's mean miss was 2.55 eV (89%), with every sign right. Most of that miss is from two shifts in SiO₂ between forms of opposite charge, which it made about 2.5 times too large.", "known_error": "In our tests in r²SCAN, a cell about twice as large moved 35 shifts at 16 charged defects by a mean 0.02 eV (1.5% of their mean size) and at most 0.08, and 12 shifts at 6 neutral ones by a mean 0.04 eV (6%) and at most 0.15, at a deep defect in silicon. A cutoff of 600 eV with harder PAW files for the light elements moved 20 shifts by a mean 0.01 eV (0.7%). Like atoms' core levels in the perfect cells differ by up to 0.04 eV, and mostly by under 0.01, so a shift of under 0.1 eV means little. Searching 61 defects again, with three times the random moves, found a lower state at 7 of their 183 stable charges (4%).", "notes": ["Mg's own line isn't given, as this defect is the reference for Mg's other forms in this crystal.", "In our tests on a few gas molecules, the frozen core of this PAW file for Al put two Al 2p shifts a mean 0.15 eV (12%) off all-electron ΔSCF's in PySCF."], "lines": [{"line": "O 1s", "atom": "O4", "which": "the O whose bonds the defect changes most, or one of several such, which is on or near a site of its own, 2.0 Å from the nearest part of the defect", "neighbours_in_r²SCAN": "1 Al at 1.84 Å, 1 Mg at 2.00 Å and 4 La at 2.46 to 2.88 Å", "Bader_charge_in_r²SCAN_e": -1.52, "against": "the line of O in the perfect crystal", "shift_eV": {"r²SCAN": -0.51, "HSE06": -0.52, "PBEsol": -0.49}, "agreement_between_methods": "The three methods agree on the sign. They span 0.03 eV, or 6% of their mean size.", "parts_in_r²SCAN_eV": {"initial_state": -0.49, "screening": -0.02}, "alignment_and_images_included_in_r²SCAN_eV": -0.15, "reference_sites_in_r²SCAN": [{"neighbours": "2 Al at 1.90 Å and 4 La at 2.52 to 2.85 Å", "Bader_charge_e": -1.55}]}, {"line": "Al 2p", "atom": "Al17", "which": "of the Al at and around the defect, the one with the largest initial-state shift, which is on or near a site of its own, 3.8 Å from the nearest part of the defect", "neighbours_in_r²SCAN": "6 O at 1.84 to 1.92 Å", "Bader_charge_in_r²SCAN_e": 2.51, "against": "the line of Al in the perfect crystal", "shift_eV": {"r²SCAN": -0.26, "HSE06": -0.26, "PBEsol": -0.25}, "agreement_between_methods": "The three methods agree on the sign. They span 0.01 eV, or 4% of their mean size.", "parts_in_r²SCAN_eV": {"initial_state": -0.25, "screening": -0.01}, "alignment_and_images_included_in_r²SCAN_eV": -0.15, "reference_sites_in_r²SCAN": [{"neighbours": "6 O at 1.90 Å", "Bader_charge_e": 2.52}]}], "structure_in_r²SCAN": {"shape": "One Mg lies on a 6-fold site of Al, with 6 O at 2.00 Å.", "largest_force_eV_per_Å": 0.03, "triplet_above_the_closed_shell_at_this_structure_and_k_point_eV": 4.64, "nearest_and_most_shifted_atoms": {"columns": "atom, x, y and z (Å from the defect's middle), Bader charge (e), and initial-state shift (eV; Al 2p, La 3d and O 1s) from its own site in the perfect crystal, or for one of the defect's own atoms from its reference", "rows": ["Mg1 0.000 0.000 0.000 +1.66 –", "O2 -1.512 0.632 -1.141 -1.52 -0.49", "O3 1.302 0.994 -1.143 -1.52 -0.49", "O4 1.513 -0.632 1.141 -1.52 -0.49", "O5 -0.208 1.624 1.145 -1.52 -0.49", "O6 -1.302 -0.995 1.143 -1.51 -0.49", "O7 0.209 -1.624 -1.144 -1.52 -0.49", "La8 -0.001 0.000 -3.240 +2.14 -0.11", "La9 0.001 0.000 3.241 +2.14 -0.11", "La10 0.001 3.077 -1.080 +2.14 -0.16", "La11 -2.664 1.539 1.081 +2.14 -0.16", "La12 2.664 -1.539 -1.080 +2.14 -0.16", "La13 2.665 1.538 1.081 +2.14 -0.16", "La14 -2.665 -1.538 -1.080 +2.14 -0.16", "La15 -0.001 -3.077 1.081 +2.14 -0.16", "Al16 2.697 1.563 -2.197 +2.51 -0.25", "Al17 2.703 -1.555 2.197 +2.51 -0.25"]}, "primitive_cell_Å": ["-2.6844 1.5498 4.3704", "-2.6844 -1.5498 -4.3704", "0.0000 -3.0997 4.3704"], "supercell_matrix": [[-1, 1, -1], [-1, 1, 3], [3, 1, -1]], "nearest_image_Å": 13.1}, "run_times": ["r²SCAN relaxation in VASP, with core levels and a triplet's single point (160 atoms): 1,585 s on 16 vCPUs (AMD EPYC).", "r²SCAN relaxation of the perfect cell in VASP, with core levels (160 atoms): 335 s on 16 vCPUs (Intel Xeon).", "r²SCAN single point in VASP, and its Bader charges in critic2, 2 runs (160 atoms): 338 to 594 s each on 16 vCPUs (AMD EPYC, Intel Xeon).", "r²SCAN single points without a core hole and with each, in VASP, from a semilocal warm-up, 3 runs (160 atoms): 584 to 1,974 s each on 16 vCPUs (AMD EPYC, Intel Xeon).", "HSE06 single point without a core hole, in VASP, from a semilocal warm-up, 2 runs (160 atoms): 1,939 to 2,223 s each on 16 vCPUs (AMD EPYC).", "HSE06 single point with a core hole, in VASP, from a semilocal warm-up, 4 runs (160 atoms): 1,308 to 2,111 s each on 16 vCPUs (AMD EPYC, Intel Xeon).", "PBEsol single points without a core hole and with each, in VASP, from a semilocal warm-up, 3 runs (160 atoms): 439 to 864 s each on 16 vCPUs (AMD EPYC).", "PBEsol single point without a core hole, in VASP, from a semilocal warm-up (160 atoms): 353 s on 16 vCPUs (AMD EPYC)."]}